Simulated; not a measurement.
{"material": "amorphous Hf₅₈La₂₃Si₁₄Al₅ oxynitride with 50% N", "nominal_atomic_percent": {"Al": 2.01, "Hf": 23.31, "La": 9.24, "N": 29.9, "O": 29.9, "Si": 5.63}, "how_its_cells_were_made": "The learned potential PET-MAD-S 1.6 cooled 6 melts of about 98 atoms (starting temperature 4400 to 4500 K) at 97 to 99 K/ps, with its pressure corrected to DFT's, to 45% of their starting temperature, and then to 300 K in a few ps. VASP, in r²SCAN+rVV10 without spin, then relaxed each glass's atoms and volume at 0 K. Springs kept the hot anions from pairing. So fast a quench leaves more disorder than a real glass has, and the composition may really crystallise or unmix.", "cell": "Number 5 of 6. One cell's values scatter about the glass's.", "atoms_in_the_cell": {"Al": 2, "Hf": 23, "La": 9, "N": 29, "O": 29, "Si": 5}, "structure": {"method": "A learned potential's quench, last relaxed in r²SCAN+rVV10 by our DFT code.", "cubic_cell_side_angstrom": 11.06, "positions_angstrom": {"Al": [[9.14, 8.88, 9.24], [6.28, 4.87, 6.08]], "Hf": [[2.83, 1.96, 10.01], [8.83, 7.63, 5.62], [11.0, 10.74, 1.5], [7.74, 10.36, 6.95], [3.85, 10.64, 3.83], [7.55, 4.22, 0.43], [1.72, 8.29, 2.72], [3.73, 5.22, 7.38], [4.91, 2.89, 4.35], [5.77, 5.77, 2.48], [9.99, 2.4, 2.52], [2.1, 5.25, 3.47], [3.07, 8.26, 8.59], [2.08, 2.16, 2.07], [5.35, 8.77, 1.25], [6.28, 7.33, 9.59], [4.78, 10.81, 8.81], [8.32, 5.0, 3.89], [2.8, 10.12, 0.14], [10.96, 5.06, 1.01], [7.45, 0.32, 3.41], [8.36, 5.55, 7.97], [5.19, 2.14, 1.18]], "La": [[2.45, 2.18, 6.43], [9.3, 2.47, 6.45], [0.62, 4.79, 8.47], [8.72, 7.98, 2.11], [3.5, 5.33, 0.05], [5.91, 2.81, 8.52], [10.7, 10.48, 4.8], [7.67, 0.12, 10.88], [0.4, 0.06, 8.64]], "N": [[8.31, 0.58, 5.52], [3.52, 9.43, 2.06], [1.75, 6.93, 4.46], [9.52, 3.56, 0.95], [7.89, 5.62, 2.01], [8.07, 7.55, 8.75], [4.53, 0.54, 10.7], [2.37, 9.5, 4.69], [5.63, 4.14, 1.18], [1.17, 8.95, 0.56], [6.57, 0.45, 8.16], [6.1, 7.83, 3.0], [3.28, 3.0, 0.62], [9.87, 9.11, 6.68], [10.98, 9.22, 2.84], [4.73, 3.75, 6.29], [5.13, 8.68, 8.29], [8.27, 9.17, 4.13], [10.98, 8.41, 9.11], [9.08, 0.57, 2.02], [1.49, 0.79, 0.25], [6.68, 8.37, 5.99], [2.58, 10.22, 8.97], [3.75, 7.42, 6.44], [0.53, 1.06, 2.93], [10.18, 6.44, 7.16], [5.8, 6.12, 7.54], [6.25, 4.72, 4.22], [6.25, 1.9, 3.07]], "O": [[3.83, 8.37, 10.56], [10.3, 6.86, 0.26], [0.71, 3.84, 2.52], [5.75, 10.2, 4.32], [7.38, 3.76, 7.03], [3.73, 5.8, 2.54], [7.22, 5.18, 9.76], [1.14, 4.62, 10.71], [9.33, 3.29, 4.21], [0.25, 1.07, 6.5], [6.64, 9.04, 10.64], [5.63, 6.81, 0.5], [3.71, 1.11, 2.48], [8.97, 10.57, 8.75], [4.07, 1.17, 5.12], [6.61, 10.34, 1.79], [9.49, 6.65, 3.98], [3.9, 1.45, 8.17], [1.29, 6.34, 1.93], [6.87, 2.3, 10.89], [1.41, 8.2, 6.97], [2.99, 3.36, 3.79], [9.63, 9.33, 11.05], [7.92, 5.8, 5.88], [9.55, 3.98, 8.42], [3.84, 3.98, 9.06], [1.32, 2.32, 8.69], [2.01, 4.49, 6.6], [2.65, 6.31, 8.91]], "Si": [[10.99, 8.25, 10.79], [6.6, 8.78, 4.31], [2.38, 8.02, 5.56], [5.39, 7.69, 6.9], [10.88, 7.94, 7.46]]}}, "density": {"method": "The volume that VASP's r²SCAN+rVV10 gave after the learned potential's quench.", "known_error": "It was 4% from the measured density (root mean square) in 45 oxide glasses and dense films.", "g_per_cm3": 7.88}, "thermal_conductivity": {"method": "Calculated by the harmonic theory of Allen and Feldman, in r²SCAN+rVV10 without spin, by our plane-wave PAW DFT code. That relaxed the cell's atoms again at its volume, to 0.003 eV/Å, and found its force constants by perturbation theory, at 500 eV and Γ. They were interpolated to 4×4×4 wavevectors, with the long-ranged forces of the Born charges. A mode's diffusivity sums its couplings to the others by the heat flux, and we gave that sum's delta function a Gaussian's standard deviation of 1.2 meV, which is four spacings of the lower half of the modes. The modes have Bose–Einstein statistics, and the structure is frozen at every temperature. Anharmonicity, the long free paths of sound waves, any electrons' heat and a film's interfaces are left out.", "known_error": "It usually reads low, and it failed its check on films. For about 55 bulk oxide glasses at room temperature, it gave a median 0.8 of the measured value, and 0.65 to 1.1 for eight in ten. About a quarter of those were measured as diffusivities, which we multiplied by our own heat capacities. For 19 oxide and nitride films the median was 0.8 too, but that range was 0.5 to 1.6, and it predicted the changes between one laboratory's films no better than assuming none. In–Zn and In–Ga–Zn oxides read 0.45 to 0.75, and no oxide of Hf or Zr could be checked. Other temperatures are nearly unchecked, and the cold values can be much lower still, as Si₃N₄'s was at 100 K.", "at_300_k_w_per_m_k": 0.712, "along_x_y_and_z_at_300_k_w_per_m_k": [0.699, 0.783, 0.656], "by_temperature_w_per_m_k": {"100 K": 0.356, "150 K": 0.484, "200 K": 0.585, "250 K": 0.659, "300 K": 0.712, "400 K": 0.78, "500 K": 0.817, "600 K": 0.84}}, "dielectric_response": {"method": "Perturbation theory in r²SCAN+rVV10 by our DFT code, on a shifted 2×2×2 mesh, with the ions' part from the harmonic modes at Γ. One soft mode can dominate that part in a cell.", "known_error": "These weren't themselves checked against measurements. In 356 oxide cells both constants were a median 2% above those of a method in VASP, whose static constant erred by about 25% against measured oxides. That one was 1.6 to 1.8 times too high for five of nine films with much La or Zr, and only 0.4 to 0.6 of the four highest measured constants, those of Nb₂O₅, SrTa₂O₆, LaLuO₃ and a bismuth borate.", "electronic_dielectric_constant": 5.3, "static_dielectric_constant": 20.9, "mean_born_charges_e": {"Al": 2.77, "Hf": 4.54, "La": 4.27, "N": -3.07, "O": -2.62, "Si": 3.31}}, "run_times": ["r²SCAN+rVV10 relaxation, perturbation theory with a field and Allen–Feldman sums in our DFT code (97 atoms): 983 s on 16 vCPUs (AMD EPYC)."]}